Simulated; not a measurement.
{"formula": "SrZrF6", "space_group": "Cmme", "property": "surface energy and band edges", "of": {"face": "(1 1 1)", "termination": "F (out of SrF), with F at 1.13 Å, F at 1.53 Å, Sr (out of SrF) at 1.64 Å and ZrF at 1.86 Å beneath it as cut"}, "method": {"name": "r²SCAN on a slab, with HSE06 for the band edges that are marked so", "program": "dft", "known_error": "In our tests on ten faces, ionisation energies were on average 0.4 eV off in HSE06 and 0.8 in r²SCAN, and up to 1.1 and 1.7 too low (MgO), and seven faces' affinities 0.3 and 0.4 eV off on average, and up to 0.9 and 1.2; the surface energy is untested."}, "notes": ["The band edges are the crystal's own, and leave out the face's states in the gap.", "The cut isn't flat, but goes round some atoms.", "The cut breaks 18.4 Sr–F (2.48 to 2.89 Å) and 3.7 Zr–F (2.22 Å) bonds per nm², for the two new faces together.", "The slab is bare and stoichiometric. A learned potential (PET-OMat) chose its cut and starting positions, from which r²SCAN relaxed it, with its middle held. A reconstruction may have been missed.", "The remaining notes are on the crystal's structure and ground state.", "The gap of a halide in r²SCAN is typically 25 to 35% too narrow, by our tests."], "caution": "Some of these results are doubtful; see the notes after them.", "values": {"surface_energy_J_per_m2": 0.57, "ionisation_energy_eV": 9.58, "electron_affinity_eV": 2.39, "ionisation_energy_hse06_eV": 10.72, "electron_affinity_hse06_eV": 2.0, "gap_at_face_eV": 6.47, "filled_surface_states_above_valence_top_eV": 0.71, "tensile_surface_stress_averaged_over_directions_N_per_m": 0.9, "outer_atoms_move_out_from_slab_middle_A": {"F": 0.07}}, "structure": {"cell": {"a": 7.55, "b": 10.946, "c": 5.332}, "sites": [["Sr", "4g", 0, 0.25, 0.4531], ["Zr", "4a", 0.25, 0, 0], ["F", "8m", 0, 0.0764, 0.1543], ["F", "16o", 0.1888, 0.1281, 0.7385]], "relaxed_in": "r²SCAN", "starting_structure": "a calculated one from the Materials Project", "slab": {"atoms": 80, "thickness_A": 20.2, "surface_cell": {"a": 6.65, "b": 8.52, "gamma": 73.9}}}, "ground_state": {"method": "r²SCAN", "program": "dft", "energy_above_hull_meV_per_atom": 0, "magnetic_order": "none"}, "notes_on_the_results": {"notes": ["The gap is wider than any in our tests, so the band edges may be off by more than in those.", "Another cut of this face gives 0.57 J/m²."]}, "run_times": {"this_property": ["The learned potential PET-OMat, first guess at the structure, which DFT may not use (16 atoms): 17 s on 4 vCPUs (AMD EPYC).", "The learned potential PET-OMat, screening and relaxations of candidate slabs, 3 runs (at most 128 atoms): from 2.4 min (1 face) to 12 min (14 faces) on 16 vCPUs (AMD EPYC), summing to 18 min.", "r²SCAN relaxation in a fixed cell, 3 runs (cell with vacuum): from 38 s (32 atoms, 12 k-points, 6 steps) to 66 s (64 atoms, 4 k-points, 7 steps) on 4 vCPUs, summing to 2.8 min.", "r²SCAN single point, 6 runs: from 10 s (16 atoms, 4×4×4 k-mesh) to 79 s (48 atoms, 12 k-points, cell with vacuum) on 4 vCPUs (Intel Xeon), summing to 3.1 min.", "r²SCAN relaxation in a fixed cell, 5 runs (cell with vacuum): from 40 s (48 atoms, 6 k-points, 6 steps) to 89 s (48 atoms, 12 k-points, 8 steps) on 16 vCPUs (Intel Xeon), summing to 5.4 min.", "r²SCAN single point, 8 runs (cell with vacuum): from 15 s (48 atoms, 4 k-points) to 72 s (80 atoms, 12 k-points) on 16 vCPUs (Intel Xeon), summing to 5.1 min.", "r²SCAN single point (32 atoms, 6 k-points, cell with vacuum): 32 s on 4 vCPUs (Intel Xeon).", "r²SCAN single point with band energies, 4 runs (cell with vacuum): from 69 s (48 atoms, 16 k-points, bands at 29 k-points) to 1.8 min (80 atoms, 12 k-points, bands at 20 k-points) on 16 vCPUs (Intel Xeon), summing to 5.9 min.", "r²SCAN single point with band energies, 2 runs (16 atoms, 36 k-points, bands at 1 k-point): 10 to 11 s each on 4 vCPUs (Intel Xeon).", "HSE06 single point with band energies (16 atoms, 36 k-points, bands at 1 k-point): 21 s on 16 vCPUs (AMD EPYC).", "HSE06 single point, 4 runs (cell with vacuum): from 47 s (32 atoms, 6 k-points) to 1.8 min (64 atoms, 4 k-points) on 16 vCPUs (Intel Xeon), summing to 4.9 min.", "Together these used 11 vCPU-hours.", "These runs were for 4 cuts of its faces together."]}}